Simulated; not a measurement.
{"formula": "Sc3Mg3Zn2", "space_group": "R3m", "property": "optical response and colour of a metal", "method": {"name": "r²SCAN", "program": "dft", "known_error": "In our tests on 21 metals, its reflectance near 633 nm missed the measured one by 4 percentage points in the median, but by 19 to 28 in copper, TiN and AuAl₂, and in an earlier test by 38 in VN."}, "notes": ["The spectrum is that of independent particles, without local fields or spin–orbit coupling. The free electrons' damping isn't calculated, but taken as 0.1 eV. The transitions between bands are smeared by 0.1 eV, and their lifetimes, which would smooth peaks and dips, are left out.", "A reflectance is a flat surface's at normal incidence, and the colour is that of its mirror reflection in daylight. They and ε are means over polarisations. The film is free-standing and has that mean ε, and the sunlight is AM1.5G. The sphere is far smaller than the wavelength, and a value for a range is a mean over photon energy.", "The lowest plasmon is taken as the first energy at which ε₁ rises through zero with an ε₂ under 2, or under 5 if that zero is sharp. The strongest peak of energy loss can lie far higher. Over 8 eV ε₁ often grazes zero, so the plasmon can be many eV wide, and another zero could have counted. Its energy hasn't been tested against measurement."], "structure": {"cell": {"a": 4.837, "c": 23.913}, "sites": [["Sc", "3a", 0, 0, 0], ["Sc", "3a", 0, 0, 0.2482], ["Sc", "3a", 0, 0, 0.4994], ["Mg", "3a", 0, 0, 0.1238], ["Mg", "3a", 0, 0, 0.6257], ["Mg", "3a", 0, 0, 0.7503], ["Zn", "3a", 0, 0, 0.372], ["Zn", "3a", 0, 0, 0.8757]], "relaxed_in": "r²SCAN", "starting_structure": "a calculated one from the Alexandria database"}, "values": {"unscreened_plasma_energy_of_free_electrons_eV": 3.0, "least_unscreened_plasma_energy_over_polarisations_eV": 2.79, "polarisation_of_plasmon_and_onset": "along c", "lowest_plasmon_eV": 12.63, "interband_onset_eV": null, "reflectance_percent": {"450 nm": 54, "550 nm": 54, "633 nm": 55, "650 nm": 55}, "permittivity_at_633_nm": {"ε1": -2.4, "ε2": 19}, "interband_ε2": {"0.5 eV": 79, "0.75 eV": 42, "1 eV": 30, "1.25 eV": 22, "1.5 eV": 18, "2 eV": 18, "3 eV": 11, "5 eV": 9.1}, "plasmonic_quality_−ε1/ε2_at_633_nm": 0.12, "colour_CIELAB": {"L*": 78, "a*": 2, "b*": 0, "C*": 2}, "sunlight_absorbed_by_an_opaque_piece_percent": 42, "daylight_through_a_10_nm_film_percent": 27, "width_of_hyperbolic_range_eV": 0.0, "absorption_of_a_small_sphere_in_water_um2_per_um3": {"400 to 700 nm": 18, "700 to 1350 nm": 6.6}, "mean_interband_ε2_from_800_to_2500_nm": 34}, "ground_state": {"method": "r²SCAN", "program": "dft", "energy_above_hull_meV_per_atom": 64, "magnetic_order": "none"}, "notes_on_the_results": {"notes": ["The free electrons' plasma energy is 3.00 eV (2.8 across c and 3.4 along c). The plasmon is given for light polarised along c, where the crystal conducts best. That polarisation's ε₁ first rises through zero at 3.90 eV, but with an ε₂ of 6.2 that is too damped to count as a plasmon. The lowest zero that is sharp, or has little loss, is the plasmon at 12.63 eV.", "Up to 8 eV, the mean ε₂ of the transitions between bands has a local peak of 12 at 4.6 eV. For light polarised along c, the ε₂ of the transitions between bands is already over 1 at 0.3 eV, the lowest energy that is looked at, so no onset is given. A clear window, in which it stays under 1 just above the plasmon, is looked for only where the plasmon lies under 5 eV.", "At 633 nm, depending on the polarisation, it reflects 57% across c and 51% along c, a contrast of 6 points.", "Between 0.5 and 5 eV, a small sphere of it in water absorbs with its most prominent peak at 3.56 eV, where its cross-section for each volume is 57 μm² per μm³ and ε is −2.0 + 6.0i. The sphere's plasmon needs ε₁ near −3.5 and a small ε₂.", "From 1.48 eV to 1.74 eV, ε₁ is negative for one polarisation and positive for another. But to count as hyperbolic it has to be larger in size than ε₂ in both, and no such range is 0.05 eV wide. Within that stretch it comes nearest at 1.60 eV, where ε is 1.9 + 21i across c and −2.9 + 14i along c."]}, "run_times": {"this_property": ["r²SCAN single point with independent-particle optics (8 atoms, 392 k-points, 62 empty bands): 11 min on 4 vCPUs (AMD EPYC)."]}}